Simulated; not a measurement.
{"formula": "Sr2CuO2Cl2", "space_group": "I4/mmm", "property": "the electronic permittivity and Born charges in a chosen functional, on the same structure", "method": {"name": "the electrons' response, starting from the crystal as relaxed in r²SCAN", "program": "our DFT code", "settings": {"functional": "pbesol"}, "in_general": "Perturbation theory in the chosen functional, with no U, gives the electrons' response to a uniform field, with local fields and exchange and correlation. The structure and magnetic order stay the ground state's, so a difference between functionals is the electrons' alone. Against about 20 crystals' measurements, the mean permittivity in PBEsol was typically 10% high, in r²SCAN 4% high and in HSE06 2% off, more at narrow gaps. Our DFT code, or in a repeat VASP, gives the permittivity and the Born charges, and our own scripts impose the crystal's symmetry and the charges' sum rule, and take square roots for the indices."}, "values": {"electronic_permittivity_in_PBEsol": null, "refractive_index_in_PBEsol": null, "birefringence_in_PBEsol": null}, "structure": {"cell": {"a": 3.959, "c": 15.792}, "sites": [["Sr", "4e", 0, 0, 0.3933], ["Cu", "2a", 0, 0, 0], ["O", "4c", 0, 0.5, 0], ["Cl", "4e", 0, 0, 0.1822]], "relaxed_in": "r²SCAN", "starting_structure": "a measured one from the Crystallography Open Database"}, "notes_on_the_results": {"notes": ["Electronic permittivity: no result. In PBEsol this magnet came out with no gap, or almost none. Its states weren't searched in that functional, so that needn't be the lowest."]}, "run_times": {"this_calculation": ["Our DFT code, PBEsol single point, 2 runs (14 atoms, 120 k-points, spin-polarised): 12 to 13 s each on 4 vCPUs (AMD EPYC)."]}}